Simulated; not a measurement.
{"kind": "the pinning of a ferroelectric domain wall by a point defect", "material": "Hf₀.₅Zr₀.₅O₂ (ordered, in planes that alternate along c)", "phase": "the polar orthorhombic phase (Pca2₁), with its long axis a, its polar and spacer layers of oxygen stacked along b, and its polar axis c. Its non-polar parent is taken as the cubic fluorite", "condition": "on its own relaxed lattice", "wall": "180° wall on (100), with the tetragonal pattern kept and the polar layers in register", "domains": "B is A under the operation (−a,b,−c) about a cation's site of the cubic fluorite. The tetragonal pattern is the oxygen columns' alternating shift along a.", "route": "As the wall moves, each oxygen stays within its own tetrahedron of cations.", "defect": "Y in place of Hf paired with a vacancy of O, with a charge of +1", "site": "at (0, 0, 0) and (0.25, −0.25, −0.25) of the non-polar parent's cell. The oxygen's site has 3 cation neighbours in A and 3 in B", "method": "Plane-wave PAW DFT at 0 K, with no applied field and no zero-point energy, in our DFT code, whose builds are named with the runs below. The main method is r²SCAN+rVV10, on whose forces the structures were relaxed. The periodic cell has 192 sites and two walls, and is 42 Å long. Its vectors are held at the clean cell's, midway through a step. The defect repeats every 7.1 Å along the wall, one to 51 Å², and every energy is for that area. A uniform background balances its charge, with no correction. Its images make a charged sheet, whose field can attract a wall that is more polarisable than a domain. One wall was put at 6 places, 2.6 Å apart. At each, the defect began on its own site, wherever the switching had carried that, and its diffusion wasn't searched. Deep in a domain the defect lies 12.5 Å or more from either wall. Each time DFT relaxed it, the learned potential PET-MAD then relaxed 11 shaken copies, and DFT tried the lowest other forms that it found, and those from the wall's other places, if any. PET-MAD also relaxed up to 22 starts each time with one nearby oxygen moved by about 1 Å. DFT tried up to three low forms from those, and any like forms from the other places, short of a hop, which lowered none of the structures. Switching carries one part of the defect along, and a wall that leaves it behind wasn't calculated. A wall's stated distance leaves out any slide or lean of under a fifth of a step. At its lowest place, the host's moves and any empty site count from a clean cell whose wall lies only about there, which can shift them by 0.1 Å or more. A climbing elastic band joins each place to the next. It began on the clean wall's path, and on another too where PET-MAD found a lower one from other orders of the moving rows. The values in r²SCAN, PBEsol, LDA and HSE06 are single points on the main method's structures, stretched to each one's own lattice, which tend to agree better than separate relaxations would. Our DFT code's energies are on a shifted 2×2×1 k-mesh, at a cutoff of 540 eV (510 in HSE06). Its search for lower electronic states was on for each of those points, which were closed shells, without spin.", "numerical_checks": "For 55 cases in AlN, GaN and ZnO, a cell of 1.5 or 2 times the area, with longer columns, changed 54 bindings by 0.012 eV on average (7% of their mean size, and 0.15 eV at most, though some under 0.04 eV rose by half or more), and one by 0.22 eV, or 46% (GaN's N vacancy with a charge of +3, which took another form in the wider cell). But the barrier through the defect, less the clean wall's, fell in 46 of the 47 that have one, on average by about 100% of its mean size, and in nine enough to change its sign. For three defects in PbTiO₃, at 2.25 times the area, those two changes were 27% and 87%. For six at HfO₂'s Pbca wall, at twice the area, they were 7% and 104%, and for a charged vacancy the second changed sign. At another of HfO₂'s (010) walls three bindings fell by 8 to 38%, most for a charged vacancy that had held the wall partway through a step. So barriers, and such bindings, hold only for the cell that is named. Other walls of fluorites, and the niobates, hadn't been compared so. In 16 cases VASP's bindings on the same structures differed by 4% on average. Three times as many shaken copies changed none of 15 defects in AlN, HfO₂ and PbTiO₃ by over 1 meV, but shakes can miss a lower form altogether. Only fluorites can have had such starts, and the method says if they did. ", "series": ["The 180° wall on (100), with the tetragonal pattern kept and the polar layers in register, moving so that each oxygen stays within its own tetrahedron of cations, in Hf₀.₅Zr₀.₅O₂ (ordered, in planes that alternate along c), on its own relaxed lattice, with a defect at (0, 0, 0) and (0.25, −0.25, −0.25) of the non-polar parent's cell, in a supercell of 192 sites, changing the defect", "The 180° wall on (100), with the tetragonal pattern kept and the polar layers in register, moving so that each oxygen stays within its own tetrahedron of cations, with Y in place of a cation paired with a vacancy of O, with a charge of +1, at (0, 0, 0) and (0.25, −0.25, −0.25) of the non-polar parent's cell, in a supercell of 192 sites, changing the crystal"], "lab_check": "No measured wall energy, barrier or binding energy was found for HfO₂ or ZrO₂, so these values are unchecked. Of the first twelve 180° walls calculated in Hf₀.₅Zr₀.₅O₂, the main method's lowest is the one that is locally Pbca, which is the one that has been imaged (PMC8814215). That is a weak test, since earlier calculations agree. A preprint's line scans find more La at two of HfO₂'s walls than in the domains (arXiv:2603.15041), and our mark, set beforehand, was that La paired with a vacancy binds by over 0.05 eV at more than half of the walls. It does so at four of the six that were calculated, one of them by only 0.07 eV, and the other two give no binding, since the vacancy hops. That too is weak, as it tests only a sign, and our rule for telling a hop was settled after those runs.", "doubts": ["A free wall's step shifts one domain by 0.6 Å against the other. The fixed cell hinders that, which favours places midway through a step.", "Some of these results are doubtful; see the notes after them."], "frame": "The wall lies in the xy plane, with the domain A above it and B below, and a step moves it upwards, so that B grows. From the non-polar parent, A's cations are shifted against its anions towards +x, and B's towards −x, and at a 90° wall both towards +z as well. A row is a line of atoms along x.", "meanings": "The binding energy is how far the lowest of the wall's places lies below the defect deep in the domain that it prefers. It's about zero or negative for a defect that repels the wall. It's counted from the named site, and another may be far lower even in a domain. The highest climb is the largest rise from any place to a later one as the wall passes, where steps beyond those calculated are taken to have the clean barrier.", "binding_energy_eV": {"r²SCAN+rVV10": 0.648, "r²SCAN": 0.564, "PBEsol": 0.53, "LDA": 0.584, "HSE06": 0.481}, "energy_deep_in_B_less_that_deep_in_A_eV": {"r²SCAN+rVV10": -0.245, "r²SCAN": -0.225, "PBEsol": -0.205, "LDA": -0.231, "HSE06": -0.186}, "clean_wall's_barrier_eV": {"r²SCAN+rVV10": 0.281, "r²SCAN": 0.292, "PBEsol": 0.294, "LDA": 0.293, "HSE06": 0.297}, "highest_climb_to_pass_the_defect_upwards_and_downwards_eV": {"r²SCAN+rVV10": [0.928, 1.173], "r²SCAN": [0.856, 1.081], "PBEsol": [0.824, 1.03], "LDA": [0.877, 1.108], "HSE06": [0.778, 0.964]}, "agreement": "The methods agree on the sign of the defect's binding energy to the wall, and span 26% of the largest value. The methods agree on the sign of the highest climb to pass the defect, in the harder direction, less the clean wall's barrier, and span 25% of the largest value.", "as_the_wall_passes": {"states": ["defect deep in A", "wall 7.3 Å below the pair's middle", "top of band 1", "wall 4.6 Å below the pair's middle", "top of band 2", "wall 0.3 Å below the pair's middle", "top of band 3", "wall 0.7 Å above the pair's middle", "top of band 4", "wall 5.9 Å above the pair's middle", "defect deep in B"], "energies_eV": {"r²SCAN+rVV10": [0.0, -0.15, 0.035, -0.385, -0.316, -0.892, -0.797, -0.833, -0.275, -0.417, -0.245], "r²SCAN": [0.0, -0.139, 0.077, -0.349, -0.246, -0.789, -0.693, -0.731, -0.202, -0.386, -0.225], "PBEsol": [0.0, -0.132, 0.076, -0.337, -0.239, -0.736, -0.651, -0.695, -0.171, -0.346, -0.205], "LDA": [0.0, -0.146, 0.028, -0.379, -0.319, -0.814, -0.74, -0.795, -0.255, -0.387, -0.231], "HSE06": [0.0, -0.129, 0.078, -0.328, -0.213, -0.667, -0.567, -0.612, -0.135, -0.325, -0.186]}}, "in_r²SCAN+rVV10": {"clean_wall_energy_mJ_per_m2": 250, "single_domain": {"lattice_Å": {"a": 5.251, "b": 5.039, "c": 5.063}, "change_of_polarisation_as_the_wall_passes_by_Berry_phases_µC_per_cm2": 107.8}, "deep_in_A": {"Y in place of Hf": {"distances_to_the_nearest_counter_ions_Å": [2.11, 2.18, 2.26, 2.26, 2.27, 2.29, 2.69, 3.51], "Bader_charge": 2.23}, "a vacancy of O": {"distances_of_the_nearest_counter_ions_from_the_empty_site_Å": [2.14, 2.25, 2.38, 3.27]}, "from_the_first_part_to_the_second_Å": [-1.84, -0.9, 0.65], "furthest_move_of_a_host_atom": "O, by 0.50 Å"}, "deep_in_B": {"Y in place of Hf": {"distances_to_the_nearest_counter_ions_Å": [2.19, 2.2, 2.23, 2.24, 2.26, 2.32, 2.91, 3.46], "Bader_charge": 2.22}, "a vacancy of O": {"distances_of_the_nearest_counter_ions_from_the_empty_site_Å": [2.02, 2.33, 2.33, 3.26]}, "from_the_first_part_to_the_second_Å": [-0.73, -1.68, 0.86], "furthest_move_of_a_host_atom": "O, by 0.41 Å"}, "at_the_lowest_of_the_wall's_places": {"Y in place of Hf": {"distances_to_the_nearest_counter_ions_Å": [2.17, 2.26, 2.27, 2.28, 2.3, 2.31, 2.33, 3.35], "Bader_charge": 2.24}, "a vacancy of O": {"distances_of_the_nearest_counter_ions_from_the_empty_site_Å": [2.09, 2.2, 2.4, 2.93]}, "from_the_first_part_to_the_second_Å": [-1.55, -1.09, 0.89], "furthest_move_of_a_host_atom": "O, by 0.70 Å"}}, "from_the_last_filled_level_to_the_first_empty_one_on_the_k-mesh_deep_in_A_deep_in_B_and_at_the_lowest_place_eV": {"about": "The charged sheet bends the bands across this cell, which can narrow these by 1 eV or more, and in a squat cell its images can widen them. So they're neither the crystal's gap nor a lone defect's level.", "r²SCAN+rVV10": [3.18, 3.1, 3.9], "HSE06": [4.2, 4.12, 4.93], "with_the_walls_and_no_defect": {"r²SCAN+rVV10": 4.38, "HSE06": 5.51}}, "structure_in_r²SCAN+rVV10": {"about": "The atoms within 3.9 Å of the first-named part of the defect at the lowest of the wall's places, in Å from it.", "atoms": ["Y 0.000 0.000 0.000", "O 1.618 -1.158 -0.865", "O -1.366 1.304 -1.242", "O 0.785 -1.107 1.821", "O 1.233 1.310 -1.406", "O -1.335 1.097 1.516", "O 1.254 1.466 1.276", "O -1.068 -1.399 -1.526", "O -3.211 -0.894 -0.342", "Zr 2.515 2.276 -0.116", "Zr -2.566 2.349 0.044", "Zr 2.490 -0.166 -2.465", "Zr 2.504 0.002 2.497", "Zr -2.648 -0.088 -2.388", "Hf -0.123 2.254 -2.767", "Hf -0.087 2.347 2.806", "Zr 2.497 -2.690 0.044", "Zr -2.548 -2.763 -0.116", "O 3.496 -1.153 0.925", "Zr -2.703 0.043 2.664", "Hf -0.012 -2.658 2.836"]}, "notes_on_the_results": {"doubts": ["At 2 of its places the flat wall was no minimum, and all or part of it moved with no barrier.", "The clean barrier in this cell is 11% below that of the same wall in its narrowest cell, for equal areas.", "At its lowest place the wall is partway through a step. Holding it there costs more for a larger area, so the binding depends on the defects' spacing."]}, "run_times": ["r²SCAN+rVV10 relaxation of the unit cell in our DFT code, with starts or steps proposed by the learned potential PET-MAD, and its Berry phases (12 atoms): 55 s on 8 vCPUs (AMD EPYC).", "r²SCAN+rVV10 relaxations and elastic bands of a clean wall in our DFT code, with starts or steps proposed by the learned potential PET-MAD and a rough term for long-range fields (96 atoms): 2,003 s on 16 vCPUs (AMD EPYC).", "r²SCAN+rVV10 single points in our DFT code, with a search for lower electronic states, 3 runs (96 to 192 atoms): 882 to 2,110 s each on 16 vCPUs (AMD EPYC, Intel Xeon).", "r²SCAN+rVV10 relaxations and elastic bands of the clean wall in the defect's cell, in our DFT code, with starts or steps proposed by the learned potential PET-MAD (192 atoms): 2,505 s on 32 vCPUs (AMD EPYC).", "r²SCAN+rVV10 relaxations of the defect with the wall at one place, in our DFT code, with starts or steps proposed by the learned potential PET-MAD, 8 runs (191 atoms): 317 to 1,093 s each on 16 vCPUs (AMD EPYC, Intel Xeon).", "r²SCAN+rVV10 relaxations in our DFT code, where the defect's forms at the wall's places differed, from each other's (191 atoms): 2,843 s on 16 vCPUs (AMD EPYC).", "a search by the learned potential PET-MAD for forms of the defect with one anion moved far, and r²SCAN+rVV10 relaxations in our DFT code of any low ones, 8 runs (191 atoms): 233 to 556 s each on 16 vCPUs (AMD EPYC, Intel Xeon).", "r²SCAN+rVV10 elastic bands of one step of the wall, in our DFT code, with starts or steps proposed by the learned potential PET-MAD, 4 runs (191 atoms): 2,000 to 2,057 s each on 16 vCPUs (AMD EPYC, Intel Xeon).", "r²SCAN relaxation of the unit cell in our DFT code, with starts or steps proposed by the learned potential PET-MAD, and its Berry phases (12 atoms): 61 s on 8 vCPUs (AMD EPYC).", "r²SCAN single points in our DFT code, with a search for lower electronic states, 2 runs (191 to 192 atoms): 1,176 to 3,329 s each on 16 vCPUs (AMD EPYC, Intel Xeon).", "PBEsol relaxation of the unit cell in our DFT code, with starts or steps proposed by the learned potential PET-MAD, and its Berry phases (12 atoms): 62 s on 8 vCPUs (AMD EPYC).", "PBEsol single points in our DFT code, with a search for lower electronic states, 2 runs (191 to 192 atoms): 376 to 437 s each on 16 vCPUs (AMD EPYC, Intel Xeon).", "LDA relaxation of the unit cell in our DFT code, with starts or steps proposed by the learned potential PET-MAD, and its Berry phases (12 atoms): 55 s on 8 vCPUs (AMD EPYC).", "LDA single points in our DFT code, with a search for lower electronic states, 2 runs (191 to 192 atoms): 300 to 465 s each on 16 vCPUs (AMD EPYC, Intel Xeon).", "HSE06 relaxation of the unit cell in our DFT code, with starts or steps proposed by the learned potential PET-MAD (12 atoms): 60 s on 8 vCPUs (AMD EPYC).", "HSE06 single points in our DFT code, with a search for lower electronic states (192 atoms): 170 s on one H100.", "HSE06 single points in our DFT code, with a search for lower electronic states (191 atoms): 14,480 s on 32 vCPUs (AMD EPYC)."]}